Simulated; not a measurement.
{"material": "amorphous Hf₄₂Y₃₈Zr₂₀ oxide", "family": "amorphous high-κ oxides", "design": {"base": "Hf", "second": "Y", "second_percent": 38, "third": "Zr", "third_percent": 20, "fourth": null, "fourth_percent": 0, "nitrogen": 0}, "nominal_atomic_percent": {"Hf": 14.95, "O": 64.41, "Y": 13.52, "Zr": 7.12}, "method": "One cell of this glass, which learned potentials quenched from the melt and DFT then relaxed. One cell's values scatter about the glass's. Springs kept the hot anions from pairing. So fast a quench leaves more disorder than a real glass has, and the composition may really crystallise or unmix. VASP then calculated the cells in r²SCAN+rVV10 at one k-point, without spin. A cell counts as relaxed if no force is over 0.15 eV/Å. A learned potential proposes how the ions follow a strain or a field, and directions in which it slides are pinned. That can leave one cell's modulus a fifth too high. The moduli are Voigt's averages, an upper bound. Neighbours are counted within 1.32 times the cation's usual distance to its three nearest anions, and their means are over the cations. The mean bond length averages each kind of bond's median. The formation energy is from the elements' crystals and molecules, whose runs had their own cutoff and k-meshes, with no correction. The electrons' responses are plain r²SCAN's. The spectrum is of independent electrons on a finer mesh, with the empty bands raised by HSE06's shift. Tauc's line is fitted where α is 30,000 to 200,000 per cm, and no gap is given where it ends well below the cells' lowest transitions. The index is at 633 nm, from ε∞ in a finite field, with that spectrum's dispersion.", "check_against_measurements": {"summary": "Against measurements on dense films and bulk glasses of oxides and oxynitrides, this method's mean error, and its root-mean-square error in a change, were: density 1% low and 5% (45 cases); Young's modulus 18% low and 21% (29 cases); index 1% high and 3% (34 cases); dielectric constant κ 3% low and 37% (76 cases); Tauc gap 13% low and 23% (31 cases, and 1 with no value). Over amorphous materials of all sorts, they were 1% high and 2% for 50 bond lengths, and 1% high and 13% for 53 coordination numbers. No formation energy or thermal conductivity was compared.", "properties": {"density": {"bar": "met", "least_change_taken_as_resolved": "12%"}, "Young's modulus": {"bar": "missed, with an error in a change of 21% (23% among films), against a bar of 11% and 64% for predicting no change", "least_change_taken_as_resolved": "26%"}, "refractive index": {"bar": "missed, with an error in a change of 4.1% among films, against a bar of 3.5% and 19% for predicting no change", "least_change_taken_as_resolved": "7%"}, "dielectric constant κ": {"bar": "missed, with an error in a change of 37% (45% among films), against a bar of 15% and 90% for predicting no change", "least_change_taken_as_resolved": "57%"}, "Tauc gap": {"bar": "missed, with an error in a change of 23%, against a bar of 9% and 39% for predicting no change", "least_change_taken_as_resolved": "26%"}, "mean bond length": {"bar": "missed, with an error in a change of 2.7% among films, against a bar of 2% and 22% for predicting no change", "least_change_taken_as_resolved": "4%"}, "mean coordination number": {"bar": "missed, with an error in a change of 13% (15% among films), against a bar of 10% and 69% for predicting no change", "least_change_taken_as_resolved": "17%"}}}, "atoms_in_the_cell": {"Hf": 15, "O": 65, "Y": 14, "Zr": 7}, "density_g_per_cm3": 6.806, "youngs_modulus_gpa": 131.962, "mean_coordination": 6.167, "mean_bond_length_angstrom": 2.18, "formation_energy_ev_per_atom": -3.761, "static_dielectric_constant": 17.782, "refractive_index": 2.037, "tauc_gap_ev": 5.398, "bulk_modulus_gpa": 126.914, "shear_modulus_gpa": 49.733, "electronic_dielectric_constant": 4.028, "hse06_gap_between_levels_at_gamma_ev": 5.28, "failures": [], "structure_from_the_learned_potential": {"cubic_cell_side_angstrom": 11.098, "positions_angstrom": {"Hf": [[5.832, 1.954, 1.576], [1.338, 10.171, 4.443], [4.154, 3.847, 10.509], [4.535, 10.992, 5.761], [10.678, 9.896, 1.653], [9.4, 10.034, 7.602], [10.822, 1.961, 5.189], [7.737, 6.491, 2.359], [7.975, 2.535, 3.525], [1.802, 5.356, 4.369], [7.744, 1.844, 6.667], [0.861, 7.571, 7.234], [4.632, 5.13, 2.439], [1.027, 5.127, 9.639], [6.743, 5.023, 7.997]], "O": [[8.941, 5.409, 0.985], [6.384, 5.273, 1.187], [0.95, 3.061, 10.001], [2.048, 6.129, 6.246], [6.072, 2.62, 10.808], [0.927, 2.056, 7.109], [7.499, 7.768, 0.552], [10.894, 11.091, 5.999], [1.513, 9.46, 2.436], [4.103, 3.224, 1.41], [5.423, 9.001, 10.304], [9.561, 2.768, 6.741], [9.22, 2.977, 10.145], [0.227, 9.379, 7.892], [8.098, 5.592, 9.542], [10.338, 0.604, 8.819], [2.977, 5.034, 9.266], [1.127, 1.126, 4.038], [3.763, 2.082, 9.731], [7.182, 2.998, 8.241], [7.928, 2.562, 1.4], [2.538, 10.719, 6.178], [8.209, 8.193, 3.256], [4.924, 7.483, 5.91], [8.569, 8.619, 8.694], [5.948, 6.404, 3.409], [5.744, 4.772, 9.827], [2.79, 7.978, 8.253], [3.853, 5.831, 0.676], [0.646, 5.577, 0.411], [0.534, 6.516, 3.241], [9.939, 2.806, 3.408], [5.158, 0.125, 1.014], [2.253, 10.829, 9.306], [3.621, 4.326, 4.175], [7.703, 6.102, 6.649], [2.988, 8.911, 0.282], [6.873, 0.891, 3.072], [5.082, 4.483, 6.995], [10.383, 9.905, 3.644], [0.393, 4.061, 5.076], [9.04, 5.645, 3.731], [8.721, 1.12, 4.92], [8.631, 10.383, 1.448], [11.067, 0.408, 0.574], [8.684, 9.164, 5.916], [6.001, 9.724, 5.102], [0.301, 6.946, 9.123], [4.737, 10.433, 7.908], [3.495, 9.765, 3.988], [7.786, 0.163, 7.685], [0.969, 8.499, 5.36], [10.797, 4.632, 8.159], [7.202, 0.085, 10.382], [5.756, 6.904, 8.437], [4.113, 1.419, 4.493], [5.396, 8.967, 2.19], [10.378, 6.791, 6.33], [3.317, 6.773, 3.203], [10.748, 8.19, 0.737], [1.597, 4.157, 2.634], [7.433, 3.43, 5.301], [2.715, 0.785, 1.597], [5.695, 1.44, 6.554], [5.996, 3.419, 3.106]], "Y": [[1.862, 1.244, 10.771], [9.502, 4.914, 5.98], [9.44, 7.242, 10.245], [7.987, 10.254, 3.979], [10.082, 7.776, 4.44], [2.65, 2.356, 3.113], [5.685, 6.828, 10.686], [6.866, 8.148, 6.928], [5.783, 1.133, 9.007], [5.186, 3.233, 5.242], [1.764, 7.213, 1.392], [10.612, 4.679, 2.28], [3.864, 6.209, 7.394], [9.055, 1.0, 11.005]], "Zr": [[7.683, 4.129, 10.915], [3.647, 9.365, 9.314], [1.166, 0.121, 7.561], [10.588, 2.714, 8.565], [6.72, 9.752, 0.638], [3.575, 10.072, 1.838], [4.802, 8.044, 4.04]]}}, "structure_relaxed_by_dft": {"cubic_cell_side_angstrom": 11.096, "positions_angstrom": {"Hf": [[5.824, 1.944, 1.571], [1.329, 10.178, 4.442], [4.157, 3.847, 10.506], [4.535, 10.98, 5.756], [10.672, 9.89, 1.66], [9.402, 10.04, 7.6], [10.818, 1.97, 5.195], [7.732, 6.492, 2.348], [7.967, 2.541, 3.515], [1.809, 5.362, 4.362], [7.739, 1.848, 6.655], [0.864, 7.569, 7.229], [4.636, 5.122, 2.434], [1.032, 5.12, 9.64], [6.746, 5.029, 7.995]], "O": [[8.939, 5.418, 0.98], [6.382, 5.261, 1.185], [0.952, 3.057, 10.008], [2.049, 6.129, 6.24], [6.059, 2.628, 10.806], [0.927, 2.055, 7.122], [7.49, 7.761, 0.563], [10.877, 0.0, 6.012], [1.511, 9.451, 2.436], [4.103, 3.22, 1.411], [5.437, 9.002, 10.291], [9.561, 2.769, 6.744], [9.218, 2.974, 10.154], [0.222, 9.376, 7.891], [8.086, 5.597, 9.546], [10.344, 0.6, 8.837], [2.984, 5.038, 9.255], [1.132, 1.127, 4.057], [3.761, 2.079, 9.724], [7.191, 3.003, 8.24], [7.92, 2.557, 1.4], [2.537, 10.739, 6.169], [8.209, 8.196, 3.248], [4.926, 7.473, 5.908], [8.582, 8.619, 8.7], [5.949, 6.402, 3.403], [5.74, 4.773, 9.813], [2.793, 7.991, 8.226], [3.857, 5.815, 0.669], [0.638, 5.574, 0.411], [0.532, 6.524, 3.251], [9.933, 2.833, 3.43], [5.144, 0.125, 1.005], [2.259, 10.826, 9.297], [3.617, 4.322, 4.165], [7.704, 6.113, 6.644], [3.002, 8.907, 0.278], [6.866, 0.888, 3.068], [5.087, 4.482, 6.995], [10.383, 9.915, 3.651], [0.415, 4.05, 5.085], [9.034, 5.646, 3.729], [8.718, 1.13, 4.915], [8.635, 10.366, 1.441], [11.075, 0.413, 0.596], [8.682, 9.162, 5.919], [6.001, 9.717, 5.097], [0.318, 6.942, 9.122], [4.747, 10.425, 7.888], [3.49, 9.757, 3.996], [7.794, 0.179, 7.701], [0.953, 8.513, 5.372], [10.793, 4.631, 8.171], [7.195, 0.105, 10.398], [5.757, 6.899, 8.435], [4.116, 1.413, 4.481], [5.392, 8.97, 2.188], [10.383, 6.77, 6.327], [3.318, 6.764, 3.198], [10.746, 8.181, 0.742], [1.595, 4.162, 2.626], [7.428, 3.436, 5.304], [2.712, 0.782, 1.603], [5.698, 1.434, 6.546], [5.997, 3.419, 3.104]], "Y": [[1.867, 1.235, 10.771], [9.482, 4.909, 5.949], [9.45, 7.221, 10.248], [7.987, 10.254, 3.986], [10.07, 7.777, 4.449], [2.645, 2.355, 3.113], [5.677, 6.83, 10.682], [6.864, 8.161, 6.938], [5.797, 1.138, 8.998], [5.177, 3.235, 5.243], [1.756, 7.22, 1.388], [10.612, 4.696, 2.28], [3.863, 6.201, 7.393], [9.064, 0.989, 11.0]], "Zr": [[7.678, 4.126, 10.913], [3.65, 9.366, 9.304], [1.165, 0.117, 7.563], [10.578, 2.715, 8.572], [6.715, 9.749, 0.637], [3.568, 10.066, 1.851], [4.807, 8.033, 4.04]]}}, "run_times": ["melt and quench on the learned potential PET-MAD-S 1.6 (with VASP's single points, to correct its pressure), 6 runs (99 to 101 atoms): 6,629 to 9,969 s each on 4 vCPUs (AMD EPYC).", "r²SCAN+rVV10 relaxation in VASP, 6 runs (99 to 101 atoms): 341 to 854 s each on 16 vCPUs (AMD EPYC, Intel Xeon).", "r²SCAN response to a field in VASP, 4 runs (99 to 101 atoms): 1,773 to 2,328 s each on 16 vCPUs (AMD EPYC).", "r²SCAN+rVV10 force constants in VASP, 4 runs (99 to 101 atoms): 552 to 704 s each on 16 vCPUs (AMD EPYC, Intel Xeon).", "r²SCAN+rVV10 elastic constants in VASP, 6 runs (99 to 101 atoms): 915 to 1,568 s each on 16 vCPUs (AMD EPYC).", "HSE06 levels in VASP, 4 runs (99 to 101 atoms): 276 to 438 s each on 16 vCPUs (AMD EPYC).", "r²SCAN optical spectrum in VASP, 4 runs (99 to 101 atoms): 930 to 1,182 s each on 16 vCPUs (AMD EPYC, Intel Xeon)."]}